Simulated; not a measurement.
{"formula": "La4CBi2", "space_group": "P2_1/m", "property": "electric field gradients and quadrupole couplings", "method": {"name": "r²SCAN+rVV10", "program": "dft", "known_error": "In our tests on 74 crystals, none a known magnet or with a U, 83 quadrupole couplings lay typically 10% from the measured ones, but small ones can be far off, and in four salts with nearly degenerate d orbitals Fe's Mössbauer splittings were mostly 1.6 to 3 times too large."}, "notes": ["The gradients are for atoms at rest. Vzz is the tensor's principal value of largest size. A coupling is the size of eQVzz/h, for the isotope's tabulated quadrupole moment Q (Stone, IAEA, INDC(NDS)-0833, 2021, and for Bi arXiv:2503.19488). A site's number counts its element's sites in the structure's order. The gradients are calculated with harder PAW data than usual, which can change the gradients at elements other than Bi by about a tenth.", "Spin–orbit coupling is left out, which can move the gradients at and beside Bi. In our tests it moved some heavy elements' by next to nothing, and Bi's in Bi₂Se₃ by over half.", "At La1, La2, La3 and C, a coarser mesh of k-points may change the gradient by up to a quarter, or by 0.04 × 10²¹ V/m² where it is small."], "caution": "Some of these results are doubtful; see the notes after them.", "structure": {"cell": {"a": 7.501, "b": 6.848, "c": 9.34, "beta": 108.3}, "sites": [["La", "2e", 0.0911, 0.25, 0.3673], ["La", "2e", 0.1105, 0.25, 0.9347], ["La", "4f", 0.4939, 0.5068, 0.2628], ["C", "2e", 0.2752, 0.25, 0.1969], ["Bi", "2e", 0.7313, 0.25, 0.0576], ["Bi", "2e", 0.7831, 0.25, 0.5689]], "relaxed_in": "r²SCAN+rVV10", "starting_structure": "a calculated one from the Alexandria database"}, "values": {"sites": {"La1": {"Vzz_1e21_V_per_m2": -19.0, "asymmetry": 0.12, "isotope": "139La", "quadrupole_coupling_size_MHz": 94.8, "highest_NQR_line_MHz": 20.3}, "La2": {"Vzz_1e21_V_per_m2": -20.2, "asymmetry": 0.13, "isotope": "139La", "quadrupole_coupling_size_MHz": 101, "highest_NQR_line_MHz": 21.6}, "La3": {"Vzz_1e21_V_per_m2": 8.67, "asymmetry": 0.58, "isotope": "139La", "quadrupole_coupling_size_MHz": 43.2, "highest_NQR_line_MHz": 8.92}, "C": {"Vzz_1e21_V_per_m2": 0.71, "asymmetry": 0.4}, "Bi1": {"Vzz_1e21_V_per_m2": -14.1, "asymmetry": 0.47, "Vzz_axis": "at 35° to its shortest bond (to La)", "isotope": "209Bi", "quadrupole_coupling_size_MHz": 144, "highest_NQR_line_MHz": 23.6}, "Bi2": {"Vzz_1e21_V_per_m2": 15.2, "asymmetry": 0.74, "Vzz_axis": "at 60° to its shortest bond (to La)", "isotope": "209Bi", "quadrupole_coupling_size_MHz": 155, "highest_NQR_line_MHz": 24.6}}}, "ground_state": {"method": "r²SCAN+rVV10", "program": "dft", "energy_above_hull_meV_per_atom": 62, "magnetic_order": "ferromagnetic", "kind_of_order_is_decided_in_this_method": false}, "notes_on_the_results": {"notes": ["The run for the nuclei lost most of the crystal's weak moments, so its values aren't those of the magnetic state.", "By Löwdin's projections, Bi1's p orbital along the axis of Vzz holds 1.28 electrons, and the two across it 1.27 each on average; Bi2's p orbital along the axis of Vzz holds 1.29 electrons, and the two across it 1.30 each on average. These counts move charge from anions to cations, so they compare only between sites with like neighbours, and to about 0.03 electron. In our tests an imbalance of under 0.2 electron followed the gradient poorly.", "The remaining notes are on the crystal's structure and ground state.", "The magnetic order is undecided, since the lowest states are too close to rank with confidence. DFT often gives a metal weak moments that the real one lacks, so this one's may not be real."]}, "run_times": {"this_property": ["r²SCAN+rVV10 single point with electric field gradients, 2 runs (14 atoms, spin-polarised, 800 eV cutoff): 19 min (200 k-points) and 28 min (420 k-points) on 16 vCPUs (Intel Xeon).", "r²SCAN+rVV10 single point, 2 runs (14 atoms, 200 k-points, spin-polarised): 2.4 to 10 min each on 16 vCPUs (Intel Xeon).", "Together these used 16 vCPU-hours."]}}